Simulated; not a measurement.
{"formula": "Y6Se5", "space_group": "C2/m", "property": "Bader charges", "method": {"name": "r²SCAN+rVV10, with Bader's analysis of the density", "program": "our DFT code", "known_error": "In our tests on over 100 crystals, our DFT code's and VASP's mean charges of an element differed by 0.01 e in the median, and by about 0.3 e at most, in perchlorates, where our DFT code's match a calculation with all the electrons."}, "notes": ["A Bader charge is not an oxidation state: in a salt it's usually smaller, and in an alloy it also counts how the atoms share the space.", "Our own script averages the atoms' charges, and gives any maximum of the density on a bond between two like atoms of a non-metal or metalloid to those atoms.", "Electrons between the atoms, as in an electride, count as an atom's unless the density has a maximum there."], "structure": {"cell": {"a": 6.959, "b": 12.054, "c": 6.958, "beta": 109.66}, "sites": [["Y", "4i", 0.2543, 0, 0.7513], ["Y", "8j", 0.2447, 0.3355, 0.7441], ["Se", "2a", 0, 0, 0], ["Se", "4g", 0, 0.3286, 0], ["Se", "4h", 0, 0.1651, 0.5]], "relaxed_in": "r²SCAN+rVV10", "starting_structure": "a calculated one from the Alexandria database"}, "values": {"mean_charges_e": {"Y": 1.44, "Se": -1.73}, "mean_basin_volumes_Å3": {"Y": 19.7, "Se": 31.3}}, "ground_state": {"method": "r²SCAN+rVV10", "program": "our DFT code", "energy_above_hull_meV_per_atom": 10, "magnetic_order": "none"}, "run_times": {"this_property": ["Our DFT code, r²SCAN+rVV10 single point with Bader charges (11 atoms, 288 k-points): 16 s on 16 vCPUs (AMD EPYC)."]}}